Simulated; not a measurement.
{"formula": "TbTaO4", "space_group": "C2/c", "property": "band gap under pressure", "method": {"name": "r²SCAN, from cells of slightly less and more volume with the shape and atoms relaxed, at 0 K", "program": "our DFT code", "known_error": "In our tests of r²SCAN on nine mostly stiff crystals without moments, the gap's dE/d ln V was on average 1.0 eV from the measured one and its dE/dP 7 meV per GPa, though a soft crystal's error per GPa can be many times that; none of those tests used our PAW files with 4f in the core."}, "notes": ["With 4f held in the core, the band edges are those of the other electrons, and the real crystal may have a 4f level between them.", "The slopes leave out spin–orbit coupling, which can change them.", "The remaining notes are on the crystal's structure and ground state.", "Tb is calculated as trivalent, with its 4f electrons held in the core, so their moment and levels are left out. Its PAW file is pslibrary's, regenerated with an added f projector that was set by agreement with VASP.", "Tb's filled 4f level can really lie above the anions' bands, and narrow the gap greatly.", "The gap in r²SCAN is usually too narrow, unless a real 4f level lies inside it.", "The ground state's values with spin–orbit coupling are our DFT code's without it, plus the changes that VASP finds in r²SCAN, since our DFT code can't add it with our PAW files that hold 4f electrons in the core."], "caution": "Some of these results are doubtful; see the notes after them.", "values": {"gap_slope_with_pressure_meV_per_GPa": -0.3, "gap_slope_with_log_volume_eV": 0.06, "least_direct_gap_slope_with_log_volume_eV": 0.69, "hydrostatic_bulk_modulus_GPa": 164}, "structure": {"cell": {"a": 7.01, "b": 10.995, "c": 5.07, "beta": 130.61}, "sites": [["Tb", "4e", 0, 0.1313, 0.25], ["Ta", "4e", 0, 0.6017, 0.25], ["O", "8f", 0.1564, 0.2905, 0.6602], ["O", "8f", 0.2421, 0.4686, 0.21]], "relaxed_in": "r²SCAN", "starting_structure": "a calculated one from the Materials Project"}, "ground_state": {"method": "r²SCAN", "program": "our DFT code", "energy_above_hull_meV_per_atom": 0, "band_gap_eV": 4.66, "band_gap_with_spin_orbit_eV": 4.62, "magnetic_order_without_4f_moments": "none"}, "notes_on_the_results": {"notes": ["With 2% less and more volume (steps of 0.02 in ln V), and the shape and atoms relaxed, the pressure changes by +3.44 and −3.12 GPa, which is a bulk modulus of 164 GPa. Each 1% of volume changes a by 0.31%, b by 0.46% and c by 0.25%, and the angles too.", "The r²SCAN gap changes by +1 meV when squeezed and by +3 meV when stretched, so dE/d ln V is 0.06 eV and dE/dP is −0.3 meV per GPa. The two sides differ, so that slope is rough.", "The least direct gap changes by −14 meV when squeezed and by +14 meV when stretched, so its dE/d ln V is 0.69 eV and its dE/dP is −4.2 meV per GPa.", "A slope of under 1 eV in the volume is within the method's error, so even its sign is unsure."]}, "run_times": {"this_property": ["Our DFT code, r²SCAN relaxation in a fixed cell, 9 runs (12 atoms, 288 k-points): from 12 s (2 steps) to 18 s (5 steps) on 16 vCPUs (AMD EPYC), summing to 2.2 min.", "Our DFT code, r²SCAN single point with band energies, 3 runs (12 atoms): from 10 s (75 k-points, bands at 45 k-points) to 12 s (60 k-points, bands at 45 k-points) on 4 vCPUs (AMD EPYC), summing to 33 s.", "Together these used 37 vCPU-minutes."]}}